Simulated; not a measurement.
{"formula": "Ba6PdPtIn", "space_group": "P312", "property": "optical response and colour of a metal", "method": {"name": "r²SCAN", "program": "dft", "known_error": "In our tests on 21 metals, its reflectance near 633 nm missed the measured one by 4 percentage points in the median, but by 19 to 28 in copper, TiN and AuAl₂, and in an earlier test by 38 in VN."}, "notes": ["The spectrum is that of independent particles, without local fields or spin–orbit coupling. The free electrons' damping isn't calculated, but taken as 0.1 eV. The transitions between bands are smeared by 0.1 eV, and their lifetimes, which would smooth peaks and dips, are left out.", "A reflectance is a flat surface's at normal incidence, and the colour is that of its mirror reflection in daylight. They and ε are means over polarisations. The film is free-standing and has that mean ε, and the sunlight is AM1.5G. The sphere is far smaller than the wavelength, and a value for a range is a mean over photon energy.", "The lowest plasmon is taken as the first energy at which ε₁ rises through zero with an ε₂ under 2, or under 5 if that zero is sharp. The strongest peak of energy loss can lie far higher."], "values": {"unscreened_plasma_energy_of_free_electrons_eV": 1.66, "least_unscreened_plasma_energy_over_polarisations_eV": 1.55, "polarisation_of_plasmon_and_onset": "along c", "lowest_plasmon_eV": 2.88, "interband_onset_eV": null, "width_of_clear_window_above_plasmon_eV": 0.0, "reflectance_percent": {"450 nm": 33, "550 nm": 56, "633 nm": 62, "650 nm": 60}, "permittivity_at_633_nm": {"ε1": -7.0, "ε2": 9.6}, "interband_ε2": {"0.5 eV": 46, "0.75 eV": 36, "1 eV": 19, "1.25 eV": 18, "1.5 eV": 15, "2 eV": 8.5, "3 eV": 3.3, "5 eV": 2.6}, "plasmonic_quality_−ε1/ε2_at_633_nm": 0.73, "colour_CIELAB": {"L*": 79, "a*": 0, "b*": 26, "C*": 26}, "sunlight_absorbed_by_an_opaque_piece_percent": 48, "daylight_through_a_10_nm_film_percent": 56, "width_of_hyperbolic_range_eV": 0.0, "absorption_of_a_small_sphere_in_water_um2_per_um3": {"400 to 700 nm": 42, "700 to 1350 nm": 8.8}, "mean_interband_ε2_from_800_to_2500_nm": 25}, "structure": {"cell": {"a": 8.134, "c": 7.647}, "sites": [["Ba", "6l", 0.028, 0.3369, 0.2338], ["Pd", "1a", 0, 0, 0], ["Pt", "1c", "1/3", "2/3", 0], ["In", "1f", "2/3", "1/3", 0.5]], "relaxed_in": "r²SCAN", "starting_structure": "a calculated one from the Alexandria database"}, "ground_state": {"method": "r²SCAN", "program": "dft", "energy_above_hull_meV_per_atom": 63, "magnetic_order": "none"}, "notes_on_the_results": {"notes": ["The free electrons' plasma energy is 1.66 eV (1.6 across c and 1.9 along c). The plasmon is given for light polarised along c, where the crystal conducts best. That polarisation's ε₁ first rises through zero at 0.30 eV, but with an ε₂ of 54 that is too damped to count as a plasmon. The lowest zero that is sharp, or has little loss, is the plasmon at 2.88 eV. By axis, the lowest plasmons are: none under 8 eV (a zero at 0.18 eV is too damped) across c and 2.88 eV (a zero at 0.30 eV is too damped) along c.", "Up to 8 eV, the mean ε₂ of the transitions between bands has a local peak of 5.2 at 3.8 eV. For light polarised along c, the ε₂ of the transitions between bands is already over 1 at 0.3 eV, the lowest energy that is looked at, so no onset is given. It is over 1 at the plasmon, so no clear window, in which it would stay under 1, opens there.", "At 633 nm, by axis, ε is −5.3 + 11i across c and −11 + 7.4i along c. Depending on the polarisation, it reflects 56% across c and 73% along c, a contrast of 17 points.", "Between 0.5 and 5 eV, a small sphere of it in water absorbs with its most prominent peak at 2.49 eV, where its cross-section for each volume is 64 μm² per μm³ and ε is −2.4 + 2.8i for the polarisation that absorbs most. By 5 eV that cross-section has risen further, to 84. The sphere's plasmon needs ε₁ near −3.5 and a small ε₂.", "From 6.18 eV to 6.54 eV, ε₁ is negative for one polarisation and positive for another, and that is the widest of several such stretches. But to count as hyperbolic it has to be larger in size than ε₂ in both, and no such range is 0.05 eV wide. Within that stretch it comes nearest at 6.36 eV, where ε is −0.18 + 1.8i across c and 0.08 + 2.1i along c."]}, "run_times": {"this_property": ["r²SCAN single point with independent-particle optics (9 atoms, 150 k-points, 209 bands, k·p interpolation between the k-points): 3.6 min on 4 vCPUs (AMD EPYC)."]}}